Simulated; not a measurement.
{"formula": "Sr2Cu3O5", "space_group": "Cmmm", "property": "barrier to an ion's migration", "of": {"ion": "Sr", "charge": 2, "mechanism": "vacancy", "path": "the easiest"}, "method": {"name": "r²SCAN in a supercell, on paths from nudged elastic bands in the learned potential PET-OMat", "program": "The DFT code, with UPET 0.3.1 and ASE 3.30 for the paths", "known_error": ""}, "notes": ["The barrier is the least energy, above the lowest form of one isolated vacancy, at which the hops that were found join into an endless path. The energy to make the vacancy, its binding to other defects, and zero-point motion are left out.", "The supercell has 80 atoms and repeats every 10.5 Å, with the crystal's lattice held. The vacancy is made by removing Sr²⁺, against a uniform background charge, so no polaron goes with it.", "The potential's own figures and the size corrections come from structures that the learned potential PET-OMat relaxed and DFT didn't. The potential was trained on PBE, and has no notion of charge.", "Each energy has its own size correction, for the strain between the defect and its periodic copies, which the potential finds in a cell of 320 atoms. By a sum over point charges, the charge's interaction with its copies makes the barrier too high by about 0.7 eV divided by the static permittivity, which wasn't calculated.", "The search follows a limited number of forms and hops, and can miss a lower path.", "Fixed settings of the search for hops, unless a run says otherwise: BFGS relaxes the defect's forms to 0.015 eV/Å or for 150 steps, whichever comes first. Each hop is first relaxed halfway along, in up to 5 of the roomiest ways past the atoms in between. Only hops that may bear on a barrier, and a few more, get a band, by one of those ways. Another way gets one only if its middle lies below that band's top, so a lower way can be missed. A band starts with 5 to 9 images between its ends, and has springs of 1 eV/Å² and the improved tangent. FIRE moves it to 0.3 eV/Å or for 25 steps, and then, with its top image climbing and looser limits for the others, to 0.04 eV/Å or for 80 steps. A band that passes a resting place is split there. A top image that hasn't settled is then moved on its own, by BFGS. A hop is given up if its ends relax to other places, if over 0.12 eV/Å is left on its top image, or if an atom jumps over 2.2 Å between images. In a larger cell BFGS relaxes each form and saddle to 0.01 eV/Å or for 110 steps, with a saddle kept from moving along its unstable mode, or along its band if none is found. It counts as lost there if its fastest atom's distance to one of its 4 nearest neighbours changes by over 0.3 Å. Any band still running 120 minutes into the search is stopped, and so is any relaxation at 180 minutes.", "Fixed settings of the denser bands in PET-OMat: up to 12 hops that still have no saddle, and may decide the easiest path or the barrier that was asked for, get such bands from two starts, and keep the lower. Those have 7 to 35 images between their ends, whatever number the run has set, and springs of 5 eV/Å². FIRE moves them whole for up to 250 steps, and only then do their top images climb, by BFGS. They are given up 220 minutes into the search, and in this potential the search's other two limits on time are 180 minutes longer than usual.", "Fixed settings of DFT's correction of a hop: it takes up to 10 quasi-Newton steps, which start from the potential's force constants and move no atom over 0.2 Å. They end once the next is predicted to change the energy by under 0.02 eV, or 0.06 after the last that is allowed, and that change is added. A saddle whose first forces reach 0.15 eV/Å (rms) is also tested by a step off it, if any step is left.", "The remaining notes are on the crystal's structure and ground state.", "r²SCAN can choose the wrong magnetic order, or give one to a crystal that really has none."], "caution": "Some of these results are doubtful; see the notes after them.", "structure": {"cell": {"a": 3.916, "b": 19.346, "c": 3.473}, "sites": [["Sr", "4i", 0, 0.1017, 0], ["Cu", "2c", 0.5, 0, 0.5], ["Cu", "4j", 0, 0.3009, 0.5], ["O", "2d", 0, 0, 0.5], ["O", "4j", 0, 0.203, 0.5], ["O", "4j", 0, 0.3998, 0.5]], "relaxed_in": "r²SCAN", "starting_structure": "a calculated one from the Materials Project"}, "values": {"barrier_eV": 2.55, "path_crosses_the_crystal": "along a", "hops_calculated_in_DFT": [{"between": "two Sr sites", "length_Å": 3.92, "direction": "along a", "saddle_above_the_lowest_form_eV": 2.55}, {"between": "two Sr sites", "length_Å": 3.47, "direction": "along c", "saddle_above_the_lowest_form_eV": 2.72}], "neighbours_of_the_moving_ion": {"at_the_limiting_saddle": "2 O at 2.34 Å and 2 Cu at 2.64 Å", "nearest_other_atom_there": "O at 2.84 Å", "nearest_O_there_had_they_not_moved": "1.97 Å", "nearest_O_when_it_is_on_its_lattice_site": "8 at 2.62 Å"}, "size_correction_in_the_barrier_eV": -0.15, "by_the_learned_potential_alone": {"barrier_eV": 2.38, "energies_along_the_limiting_hop_without_size_correction_eV": [0.0, 0.54, 1.65, 2.37, 2.53, 2.36, 1.65, 0.53, 0.0], "limiting_hop_bows_by_Å": 1.0}}, "ground_state": {"method": "r²SCAN", "program": "dft", "energy_above_hull_meV_per_atom": 7, "magnetic_order": "antiferromagnetic"}, "notes_on_the_results": {"notes": ["The supercell's net moment is 0.0 μB with the vacancy at rest, and 0.0 at the saddle. Each was started from one pattern of spins, and other states of the spins or orbitals, which weren't searched, could shift the barrier.", "On the potential's vacancy and saddle, r²SCAN found forces of 0.15 eV/Å (rms). Relaxing them in r²SCAN moved atoms by up to 0.08 Å. That took 1 step for the vacancy and 2 steps for the saddle.", "Of 7 candidate hops, the potential has a finished band for 4. The search dropped 3 of the 7 beforehand, for lying over about 5 eV halfway or for sliding to another resting place. With no correction for the cell's size, it has the limiting hop's top at 2.53 eV. The lowest hops that this calculation left to the potential are one of 3.93 Å along b, with its top at 2.51 eV; one of 6.06 Å in the ab plane, at 3.96 eV.", "By the potential alone, on structures that it relaxed and with its size corrections, joining hops into one network in the ac plane takes 0.20 eV more than its own easiest path.", "Joining hops into one network in all three directions takes 4.01 eV, by a calculation that rests partly on structures which only the potential relaxed. The search tries no hop longer than 6.3 Å, and the 4.01 eV hop is nearly that long, so it may have missed a lower path.", "To the potential this lattice is squeezed, with a mean pressure of 3.8 GPa, which can shift its own values. PET-OMat takes no spins as input, and learned mostly from parallel ones.", "In the supercell the potential has 2.53 eV for the saddle that limits its own easiest path, and on the same structures, with no atom moved, a second potential, MACE-MPA-0, has 2.32 eV.", "The remaining notes are on the crystal's structure and ground state.", "Learned potentials relaxed some other structures of this formula and put them higher, and DFT didn't calculate them, so one may still be lower.", "Without a U, the gap in r²SCAN of a compound with moments on an open d shell can be several times too narrow."]}, "run_times": {"this_property": ["The learned potential PET-OMat, relaxations and nudged elastic bands for a vacancy's hops, then single points of the smaller cell in MACE-MPA-0 (79 atoms, at least 4 paths, minima and saddles relaxed again with 319 atoms): 95 s on 16 vCPUs (Intel Xeon).", "The learned potential PET-OMat, finite-difference Hessian to precondition DFT's steps, 3 runs (79 atoms): 50 to 80 s each on 4 vCPUs, summing to 3.0 min.", "r²SCAN single point, 9 runs (79 atoms, 8 k-points, spin-polarised, charged cell): 56 s to 1.8 min each on 16 vCPUs (AMD EPYC), summing to 10 min.", "Together these used 3.4 vCPU-hours."]}}